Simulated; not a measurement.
{"formula": "CrRh4", "space_group": "I4/m", "property": "optical response and colour of a metal", "method": {"name": "r²SCAN", "program": "dft", "known_error": "In our tests on 21 metals, its reflectance near 633 nm missed the measured one by 4 percentage points in the median, but by 19 to 28 in copper, TiN and AuAl₂, and in an earlier test by 38 in VN."}, "notes": ["The spectrum is that of independent particles, without local fields or spin–orbit coupling. The free electrons' damping isn't calculated, but taken as 0.1 eV. The transitions between bands are smeared by 0.1 eV, and their lifetimes, which would smooth peaks and dips, are left out.", "A reflectance is a flat surface's at normal incidence, and the colour is that of its mirror reflection in daylight. They and ε are means over polarisations. The film is free-standing and has that mean ε, and the sunlight is AM1.5G. The sphere is far smaller than the wavelength, and a value for a range is a mean over photon energy. The dip is the lowest clear local minimum from 390 to 750 nm, and its place is only rough.", "These are the figures of the magnetic order that is given, and can change much with that order. The plasma energy and colour can be far off if the moments are false.", "The lowest plasmon is taken as the first energy at which ε₁ rises through zero with an ε₂ under 2, or under 5 if that zero is sharp. The strongest peak of energy loss can lie far higher. Over 8 eV ε₁ often grazes zero, so the plasmon can be many eV wide, and another zero could have counted. Its energy hasn't been tested against measurement.", "The remaining notes are on the crystal's structure and ground state.", "r²SCAN puts the magnetic metals Cr, Fe and Co too low in energy beside many of their compounds, so one that has been made can seem unstable, most of all where that element is among its competing phases.", "r²SCAN can give a metal moments that are too large, or that the real one lacks, and can choose the wrong order."], "values": {"unscreened_plasma_energy_of_free_electrons_eV": 6.61, "least_unscreened_plasma_energy_over_polarisations_eV": 6.54, "polarisation_of_plasmon_and_onset": "none, as they are those of the mean ε", "lowest_plasmon_eV": 9.33, "interband_onset_eV": null, "reflectance_percent": {"450 nm": 72, "550 nm": 74, "633 nm": 76, "650 nm": 76}, "permittivity_at_633_nm": {"ε1": -26, "ε2": 41}, "dip_in_reflectance": {"wavelength_nm": 500, "reflectance_percent": 72}, "interband_ε2": {"0.5 eV": 105, "0.75 eV": 67, "1 eV": 63, "1.25 eV": 57, "1.5 eV": 63, "2 eV": 38, "3 eV": 22, "5 eV": 5.0}, "plasmonic_quality_−ε1/ε2_at_633_nm": 0.63, "colour_CIELAB": {"L*": 89, "a*": 1, "b*": 1, "C*": 2}, "sunlight_absorbed_by_an_opaque_piece_percent": 24, "daylight_through_a_10_nm_film_percent": 10, "width_of_hyperbolic_range_eV": 0.0, "absorption_of_a_small_sphere_in_water_um2_per_um3": {"400 to 700 nm": 7.0, "700 to 1350 nm": 2.2}, "mean_interband_ε2_from_800_to_2500_nm": 67}, "structure": {"cell": {"a": 5.986, "c": 3.806}, "sites": [["Cr", "2a", 0, 0, 0], ["Rh", "8h", 0.2003, 0.398, 0]], "relaxed_in": "r²SCAN", "starting_structure": "a calculated one from the Alexandria database"}, "ground_state": {"method": "r²SCAN", "program": "dft", "energy_above_hull_meV_per_atom": 36, "magnetic_order": "ferromagnetic"}, "notes_on_the_results": {"notes": ["The free electrons' plasma energy is 6.61 eV (6.5 across c and 6.7 along c). With the transitions between bands, the lowest plasmon lies at 9.33 eV, where the mean ε₁ rises through zero and ε₂, with the free electrons' part, is 1.3.", "The mean ε₂ of the transitions between bands is already over 1 at 0.3 eV, the lowest energy that is looked at, so no onset is given. A clear window, in which it stays under 1 just above the plasmon, is looked for only where the plasmon lies under 5 eV.", "At 633 nm, depending on the polarisation, it reflects 75% across c and 78% along c, a contrast of 3 points.", "The absorption of a small sphere of it in water has no strong, clear peak between 0.5 and 5 eV, but rises to 74 μm² per μm³ by 5 eV. The sphere's plasmon needs ε₁ near −3.5 and a small ε₂."]}, "run_times": {"this_property": ["r²SCAN single point with independent-particle optics (5 atoms, 1,296 k-points, 47 empty bands, spin-polarised): 88 min on 4 vCPUs (AMD EPYC)."]}}